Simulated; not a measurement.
{"material": "amorphous Al₀.₇Si₀.₃O₁.₆₅ on InAlAs₂", "family": "amorphous insulators on silicon, germanium and other cubic channels", "design": {"channel": "InAlAs2", "host": "Al", "guest": "Si", "share": 0.3, "nitrogen": 0}, "what": "one periodic stack of amorphous Al₀.₇Si₀.₃O₁.₆₅ and InAlAs₂(001), with two interfaces", "formula": "Al68In24As40O116Si19", "method": "A stack is periodic, with two abrupt interfaces on InAlAs₂(001), and has no native oxide, interlayer, hydrogen or fixed charge. Both of the channel's faces end in Al and In. The insulator has just enough extra anions to take the electrons of the faces' cut bonds. The channel is an unstrained, ordered cell of eight atoms, and not a random alloy. The insulator was melted and quenched between the faces by the learned potential PET-MAD, with every mass set to 25 u, under restraints that keep the channel whole, its back bonds free of anions, the anions apart and the film unpolarised. Then r²SCAN relaxed it for up to about eight steps at one k-point, with the channel's inner planes held, and lined up the two sides by the potentials at their atoms. The insulator's edges are medians over 6 cells of the glass alone, which PET-MAD quenched and r²SCAN relaxed. They are from PBE0 with 1/ε∞ of exact exchange, in one snapshot of PET-MAD's zero-point and 300 K vibrations. The channel's edges are HSE06's at r²SCAN's lattice, with the valence edge raised as spin–orbit coupling raises r²SCAN's. The code is our DFT code, but for the channel's lattice and spin–orbit shift and the glass's ε∞, which are VASP's.", "check_against_measurements": {"summary": "This method failed its check, against internal photoemission from one group on 12 channels and photoemission from seven groups on silicon. Between channels, a change in the insulator's conduction edge over the channel's valence edge was 0.68 eV off (root mean square), where 0.5 was allowed and predicting no change gives 0.70. A change of insulator was 0.69 eV off for electrons, against 0.64, and 0.87 for holes, against 0.92. Without silica, both were about twice as far off as predicting no change. Against internal photoemission, the conduction edges of insulators other than silica lay 0.5 eV too low on silicon, on average, and 0.5 eV too high on germanium. Barriers for holes were 0.7 eV too high on average, and Al₂O₃'s and HfO₂'s on silicon 0.9 to 2.3 eV too high. Nine of the alloy channels weren't compared, SiGe among them. The channel's gap, which the barrier for electrons subtracts, is unchecked, as are the density, the permittivity and the bonds.", "properties": {}}, "caveats": ["The potential feels no long-range field, and it sets where the ions near the interface end up, and so the interface's dipole. Melting eight pairs again in r²SCAN moved their mean barriers by up to 0.7 eV, and the standard errors leave that out.", "A stack has a gap if r²SCAN gives it over 0.3 eV at its one k-point. The others are averaged in, and the mean is unsound if they are the majority.", "By our own rule, a cell is partly crystallised if its cations' strongest Bragg peak is over half a perfect crystal's. Glassy ones have 0.15 to 0.4 of it, and some lie between.", "The hybrid's gaps of these glasses can miss those of real films by about 2 eV either way. Silica's is 9.9 eV against a measured 8.9 (Afanas'ev and Stesmans, 2000)."], "against_photoemission": "This very pair wasn't compared. In the check's Al₂O₃ on InAlAs₂, the insulator's conduction edge over the channel's valence edge is 0.50 eV below one group's measured value, and the barrier for holes is 1.56 eV above what follows from that group's gap of the insulator. This design may miss by another amount.", "this_stack": {"electron_barrier_ev": 2.784, "hole_barrier_ev": 3.722, "r2scan_gap_at_one_k_point_ev": 1.495}, "mean_of_all_stacks": {"electron_barrier_ev": 2.9, "hole_barrier_ev": 3.607, "percent_with_a_gap": 100.0}, "partly_crystallised": false, "strongest_bragg_peak_of_the_cations": 0.163, "mean_atom_of_the_channel_faces": {"bonds_to_insulator_anions": 2.25, "bonds_to_insulator_cations": 0.562, "bonds_along_the_face": 0.0, "share_with_under_four_bonds": 0.0}, "largest_force_left_ev_angstrom": 0.083, "quench_ps": 14.1, "structure_from_learned_potential": {"lattice_angstrom": [[11.771, 0.0, 0.0], [0.0, 11.771, 0.0], [0.0, 0.0, 32.098]], "sites_fractional": [["Al", 0.0592, 0.0376, 0.4597], ["In", 0.2557, 0.2612, 0.4502], ["Al", 0.9745, 0.5127, 0.4754], ["In", 0.2709, 0.7758, 0.4616], ["Al", 0.4871, 0.9812, 0.4574], ["In", 0.7778, 0.2812, 0.4532], ["Al", 0.5375, 0.5484, 0.4585], ["In", 0.7456, 0.7423, 0.4455], ["As", 0.1074, 0.3901, 0.4157], ["As", 0.4007, 0.1304, 0.4121], ["As", 0.1256, 0.8822, 0.413], ["As", 0.3925, 0.6371, 0.4133], ["As", 0.6134, 0.3862, 0.4146], ["As", 0.9068, 0.1368, 0.4142], ["As", 0.6132, 0.8822, 0.4089], ["As", 0.9007, 0.619, 0.4112], ["Al", 0.0104, 0.2599, 0.3663], ["In", 0.2578, 0.007, 0.3665], ["Al", 0.0071, 0.7535, 0.3676], ["In", 0.2522, 0.504, 0.3689], ["Al", 0.508, 0.2565, 0.3664], ["In", 0.7616, 0.0121, 0.3687], ["Al", 0.5012, 0.7539, 0.3648], ["In", 0.7551, 0.5031, 0.3666], ["As", 0.1142, 0.125, 0.3209], ["As", 0.3858, 0.375, 0.3209], ["As", 0.1142, 0.625, 0.3209], ["As", 0.3858, 0.875, 0.3209], ["As", 0.6142, 0.125, 0.3209], ["As", 0.8858, 0.375, 0.3209], ["As", 0.6142, 0.625, 0.3209], ["As", 0.8858, 0.875, 0.3209], ["Al", 0.0, 0.0, 0.275], ["In", 0.25, 0.25, 0.275], ["Al", 0.0, 0.5, 0.275], ["In", 0.25, 0.75, 0.275], ["Al", 0.5, 0.0, 0.275], ["In", 0.75, 0.25, 0.275], ["Al", 0.5, 0.5, 0.275], ["In", 0.75, 0.75, 0.275], ["As", 0.1142, 0.375, 0.2292], ["As", 0.3858, 0.125, 0.2292], ["As", 0.1142, 0.875, 0.2292], ["As", 0.3858, 0.625, 0.2292], ["As", 0.6142, 0.375, 0.2292], ["As", 0.8858, 0.125, 0.2292], ["As", 0.6142, 0.875, 0.2292], ["As", 0.8858, 0.625, 0.2292], ["Al", 0.0, 0.25, 0.1834], ["In", 0.25, 0.0, 0.1834], ["Al", 0.0, 0.75, 0.1834], ["In", 0.25, 0.5, 0.1834], ["Al", 0.5, 0.25, 0.1834], ["In", 0.75, 0.0, 0.1834], ["Al", 0.5, 0.75, 0.1834], ["In", 0.75, 0.5, 0.1834], ["As", 0.1142, 0.125, 0.1375], ["As", 0.3858, 0.375, 0.1375], ["As", 0.1142, 0.625, 0.1375], ["As", 0.3858, 0.875, 0.1375], ["As", 0.6142, 0.125, 0.1375], ["As", 0.8858, 0.375, 0.1375], ["As", 0.6142, 0.625, 0.1375], ["As", 0.8858, 0.875, 0.1375], ["Al", 0.0004, 0.0023, 0.0922], ["In", 0.2554, 0.2437, 0.0925], ["Al", 0.9903, 0.5073, 0.094], ["In", 0.2415, 0.7639, 0.09], ["Al", 0.5037, 0.9965, 0.0925], ["In", 0.7383, 0.2581, 0.0893], ["Al", 0.5055, 0.501, 0.088], ["In", 0.7547, 0.7403, 0.0913], ["As", 0.1106, 0.3794, 0.0565], ["As", 0.3808, 0.109, 0.0466], ["As", 0.1006, 0.8824, 0.0417], ["As", 0.3969, 0.6459, 0.0468], ["As", 0.6101, 0.3724, 0.0342], ["As", 0.8823, 0.1269, 0.0492], ["As", 0.6206, 0.8722, 0.0489], ["As", 0.8856, 0.6194, 0.0402], ["Al", 0.0146, 0.2475, 0.0104], ["In", 0.2367, 0.0079, 0.9939], ["Al", 0.9928, 0.7531, 0.9903], ["In", 0.223, 0.5396, 0.0223], ["Al", 0.4603, 0.2382, 0.9954], ["In", 0.7759, 0.9751, 0.0058], ["Al", 0.4972, 0.7812, 0.9964], ["In", 0.7959, 0.4617, 0.9878], ["O", 0.6567, 0.6204, 0.4804], ["O", 0.9805, 0.6639, 0.9439], ["O", 0.4491, 0.9728, 0.7794], ["Al", 0.3213, 0.2018, 0.8386], ["O", 0.9001, 0.8489, 0.5562], ["Si", 0.8778, 0.243, 0.934], ["O", 0.6028, 0.7855, 0.65], ["Si", 0.3252, 0.4814, 0.7351], ["O", 0.5292, 0.7804, 0.7426], ["O", 0.7454, 0.7338, 0.9157], ["O", 0.8855, 0.3837, 0.5704], ["Si", 0.9955, 0.1279, 0.5844], ["O", 0.3912, 0.874, 0.6687], ["Al", 0.8237, 0.4856, 0.5363], ["O", 0.71, 0.2338, 0.5116], ["O", 0.3149, 0.0387, 0.5513], ["O", 0.0514, 0.4315, 0.6539], ["Al", 0.6656, 0.0874, 0.5194], ["O", 0.12, 0.1566, 0.992], ["O", 0.4619, 0.8911, 0.5841], ["Al", 0.4687, 0.6664, 0.7767], ["Al", 0.7379, 0.7273, 0.6666], ["Si", 0.5919, 0.5144, 0.8446], ["Si", 0.1556, 0.7359, 0.6134], ["O", 0.8237, 0.7206, 0.7117], ["O", 0.0423, 0.7992, 0.6327], ["O", 0.4842, 0.3523, 0.5561], ["O", 0.066, 0.0609, 0.8477], ["Al", 0.8381, 0.4297, 0.8698], ["Al", 0.7439, 0.0058, 0.8231], ["O", 0.1077, 0.6561, 0.574], ["O", 0.4808, 0.5499, 0.5085], ["O", 0.5836, 0.3953, 0.641], ["O", 0.3513, 0.4218, 0.9122], ["Al", 0.1265, 0.6102, 0.9435], ["O", 0.4176, 0.2216, 0.8828], ["Al", 0.1835, 0.7588, 0.8692], ["Si", 0.3848, 0.1802, 0.6238], ["Al", 0.9546, 0.8377, 0.8565], ["O", 0.7499, 0.2196, 0.9546], ["Al", 0.1833, 0.9847, 0.8728], ["O", 0.2786, 0.0585, 0.8338], ["Al", 0.0804, 0.3619, 0.7119], ["O", 0.2004, 0.4798, 0.7106], ["O", 0.6916, 0.2627, 0.5906], ["Al", 0.5319, 0.9731, 0.935], ["O", 0.7028, 0.5849, 0.6586], ["Si", 0.7012, 0.4518, 0.6637], ["Si", 0.6573, 0.0895, 0.7033], ["O", 0.4863, 0.9993, 0.8804], ["O", 0.9614, 0.1363, 0.933], ["O", 0.1865, 0.9039, 0.773], ["O", 0.0847, 0.3273, 0.7732], ["O", 0.2924, 0.8612, 0.8698], ["O", 0.5033, 0.1477, 0.6026], ["O", 0.0816, 0.7395, 0.5009], ["O", 0.2185, 0.3006, 0.8386], ["O", 0.0813, 0.8652, 0.8844], ["O", 0.1141, 0.1541, 0.5644], ["Al", 0.5288, 0.127, 0.8536], ["O", 0.6212, 0.3454, 0.7824], ["Al", 0.9568, 0.779, 0.6839], ["O", 0.5706, 0.1916, 0.723], ["Al", 0.1186, 0.5564, 0.6727], ["O", 0.5369, 0.8106, 0.9014], ["O", 0.2774, 0.669, 0.5185], ["O", 0.5817, 0.5963, 0.8866], ["O", 0.1999, 0.0388, 0.9254], ["O", 0.8276, 0.5064, 0.9191], ["O", 0.1765, 0.1163, 0.4767], ["O", 0.3108, 0.0691, 0.6376], ["O", 0.2953, 0.2678, 0.5171], ["Si", 0.1427, 0.6358, 0.5257], ["Al", 0.3028, 0.9993, 0.7825], ["Si", 0.7257, 0.3966, 0.757], ["Si", 0.3476, 0.3437, 0.5559], ["O", 0.8621, 0.0875, 0.8074], ["O", 0.8658, 0.2971, 0.8893], ["O", 0.8652, 0.8184, 0.4807], ["O", 0.6659, 0.8937, 0.8009], ["O", 0.7863, 0.5174, 0.7589], ["Al", 0.8673, 0.9458, 0.5109], ["Al", 0.4261, 0.9584, 0.5361], ["Al", 0.0286, 0.6032, 0.8219], ["O", 0.5356, 0.1351, 0.9605], ["O", 0.135, 0.6785, 0.9925], ["O", 0.93, 0.6877, 0.8614], ["Al", 0.9321, 0.8787, 0.6077], ["O", 0.1847, 0.4767, 0.9607], ["O", 0.1958, 0.6437, 0.8997], ["O", 0.9773, 0.464, 0.7326], ["O", 0.1705, 0.2556, 0.685], ["O", 0.7534, 0.0115, 0.4892], ["Al", 0.3778, 0.5847, 0.5458], ["Al", 0.8058, 0.2606, 0.5534], ["O", 0.1713, 0.2812, 0.923], ["O", 0.6804, 0.0504, 0.5724], ["O", 0.4803, 0.6429, 0.5789], ["O", 0.339, 0.3119, 0.9803], ["O", 0.9379, 0.4709, 0.8304], ["Al", 0.3416, 0.9202, 0.6211], ["O", 0.022, 0.0765, 0.7609], ["O", 0.6817, 0.4921, 0.5561], ["Si", 0.605, 0.6996, 0.9172], ["Al", 0.8904, 0.1692, 0.7483], ["Al", 0.9404, 0.7463, 0.5187], ["Si", 0.6274, 0.2108, 0.932], ["Si", 0.9901, 0.0335, 0.8083], ["O", 0.8838, 0.8609, 0.9679], ["O", 0.1034, 0.5198, 0.5031], ["Si", 0.5418, 0.8739, 0.782], ["O", 0.6566, 0.7461, 0.5578], ["O", 0.3965, 0.8876, 0.4865], ["O", 0.8638, 0.4116, 0.4885], ["Al", 0.5689, 0.209, 0.779], ["O", 0.8911, 0.1461, 0.5531], ["O", 0.9273, 0.3257, 0.9733], ["O", 0.5586, 0.5795, 0.8031], ["O", 0.8409, 0.8242, 0.646], ["Al", 0.0673, 0.7967, 0.7749], ["O", 0.1247, 0.7278, 0.8212], ["Al", 0.6003, 0.3859, 0.585], ["Si", 0.1876, 0.3871, 0.8021], ["O", 0.6675, 0.3903, 0.7087], ["O", 0.6815, 0.9597, 0.9457], ["O", 0.405, 0.2281, 0.671], ["Al", 0.52, 0.8527, 0.6902], ["Si", 0.6396, 0.1378, 0.6067], ["O", 0.0016, 0.9955, 0.5045], ["O", 0.356, 0.6079, 0.7514], ["Al", 0.9506, 0.4024, 0.781], ["O", 0.2643, 0.0761, 0.7381], ["O", 0.2399, 0.8335, 0.5986], ["Al", 0.5529, 0.7714, 0.5956], ["Al", 0.1204, 0.9853, 0.7302], ["O", 0.6426, 0.1563, 0.8877], ["O", 0.005, 0.6389, 0.69], ["O", 0.4462, 0.1905, 0.8088], ["O", 0.9652, 0.2394, 0.7074], ["O", 0.1213, 0.0484, 0.6806], ["O", 0.5984, 0.9686, 0.7084], ["Al", 0.7906, 0.881, 0.9231], ["O", 0.9707, 0.8932, 0.8056], ["O", 0.8352, 0.3056, 0.7694], ["O", 0.5007, 0.4134, 0.8536], ["Al", 0.5154, 0.3236, 0.6914], ["O", 0.9741, 0.0174, 0.612], ["O", 0.313, 0.268, 0.5966], ["O", 0.5727, 0.6845, 0.9655], ["Al", 0.8691, 0.6445, 0.909], ["O", 0.5271, 0.0431, 0.506], ["O", 0.0347, 0.857, 0.7226], ["O", 0.3015, 0.3943, 0.7735], ["O", 0.4419, 0.9018, 0.9708], ["O", 0.815, 0.396, 0.6486], ["Al", 0.4392, 0.8603, 0.8639], ["O", 0.8271, 0.9198, 0.871], ["O", 0.8984, 0.6035, 0.5196], ["O", 0.296, 0.4689, 0.559], ["Al", 0.903, 0.5998, 0.7327], ["Al", 0.6043, 0.6207, 0.5361], ["O", 0.979, 0.6675, 0.7743], ["O", 0.2066, 0.6456, 0.6453], ["Al", 0.2609, 0.1359, 0.6887], ["Si", 0.2586, 0.3671, 0.9438], ["O", 0.7156, 0.4629, 0.8452], ["O", 0.1441, 0.5094, 0.8153], ["O", 0.636, 0.1081, 0.8128], ["Al", 0.0477, 0.1733, 0.6698], ["O", 0.4315, 0.4302, 0.7103], ["O", 0.6745, 0.1222, 0.6543], ["Si", 0.4572, 0.3521, 0.8945], ["O", 0.9849, 0.2261, 0.6228], ["O", 0.4708, 0.787, 0.816], ["Al", 0.2211, 0.1328, 0.53], ["Al", 0.9422, 0.3734, 0.6245], ["O", 0.7748, 0.0986, 0.7274], ["Al", 0.1097, 0.1538, 0.9365], ["O", 0.5594, 0.3335, 0.9299]]}, "structure_after_r2scan": {"lattice_angstrom": [[11.771, 0.0, 0.0], [0.0, 11.771, 0.0], [0.0, 0.0, 32.098]], "sites_fractional": [["Al", 0.051, 0.0281, 0.4601], ["In", 0.2484, 0.2519, 0.4519], ["Al", 0.9686, 0.4976, 0.4757], ["In", 0.2617, 0.7648, 0.4622], ["Al", 0.4784, 0.9717, 0.458], ["In", 0.7704, 0.2695, 0.4539], ["Al", 0.5319, 0.5386, 0.4586], ["In", 0.7392, 0.7326, 0.4455], ["As", 0.1037, 0.383, 0.4163], ["As", 0.3961, 0.1258, 0.4131], ["As", 0.1207, 0.8753, 0.4131], ["As", 0.3881, 0.6319, 0.4136], ["As", 0.6096, 0.3781, 0.415], ["As", 0.9023, 0.1307, 0.4143], ["As", 0.6086, 0.8758, 0.4098], ["As", 0.8967, 0.6108, 0.4116], ["Al", 0.0059, 0.2552, 0.3664], ["In", 0.2533, 0.002, 0.367], ["Al", 0.0019, 0.7485, 0.3679], ["In", 0.2481, 0.4997, 0.3692], ["Al", 0.5034, 0.2517, 0.3664], ["In", 0.7566, 0.0064, 0.3692], ["Al", 0.4975, 0.7501, 0.365], ["In", 0.7502, 0.4975, 0.3669], ["As", 0.1142, 0.125, 0.3209], ["As", 0.3858, 0.375, 0.3209], ["As", 0.1142, 0.625, 0.3209], ["As", 0.3858, 0.875, 0.3209], ["As", 0.6142, 0.125, 0.3209], ["As", 0.8858, 0.375, 0.3209], ["As", 0.6142, 0.625, 0.3209], ["As", 0.8858, 0.875, 0.3209], ["Al", 0.0, 0.0, 0.275], ["In", 0.25, 0.25, 0.275], ["Al", 0.0, 0.5, 0.275], ["In", 0.25, 0.75, 0.275], ["Al", 0.5, 0.0, 0.275], ["In", 0.75, 0.25, 0.275], ["Al", 0.5, 0.5, 0.275], ["In", 0.75, 0.75, 0.275], ["As", 0.1142, 0.375, 0.2292], ["As", 0.3858, 0.125, 0.2292], ["As", 0.1142, 0.875, 0.2292], ["As", 0.3858, 0.625, 0.2292], ["As", 0.6142, 0.375, 0.2292], ["As", 0.8858, 0.125, 0.2292], ["As", 0.6142, 0.875, 0.2292], ["As", 0.8858, 0.625, 0.2292], ["Al", 0.0, 0.25, 0.1834], ["In", 0.25, 0.0, 0.1834], ["Al", 0.0, 0.75, 0.1834], ["In", 0.25, 0.5, 0.1834], ["Al", 0.5, 0.25, 0.1834], ["In", 0.75, 0.0, 0.1834], ["Al", 0.5, 0.75, 0.1834], ["In", 0.75, 0.5, 0.1834], ["As", 0.1142, 0.125, 0.1375], ["As", 0.3858, 0.375, 0.1375], ["As", 0.1142, 0.625, 0.1375], ["As", 0.3858, 0.875, 0.1375], ["As", 0.6142, 0.125, 0.1375], ["As", 0.8858, 0.375, 0.1375], ["As", 0.6142, 0.625, 0.1375], ["As", 0.8858, 0.875, 0.1375], ["Al", 0.9979, 0.0031, 0.0923], ["In", 0.2541, 0.2448, 0.0926], ["Al", 0.9892, 0.5077, 0.0938], ["In", 0.2396, 0.7639, 0.0906], ["Al", 0.5004, 0.9997, 0.0915], ["In", 0.7339, 0.2608, 0.0897], ["Al", 0.5023, 0.5022, 0.0884], ["In", 0.7522, 0.7429, 0.0914], ["As", 0.1069, 0.3776, 0.056], ["As", 0.3783, 0.1142, 0.0448], ["As", 0.0949, 0.8788, 0.0422], ["As", 0.3908, 0.6444, 0.0468], ["As", 0.6022, 0.3723, 0.0343], ["As", 0.8756, 0.1261, 0.0502], ["As", 0.6163, 0.8723, 0.0482], ["As", 0.8799, 0.6183, 0.0405], ["Al", 0.0065, 0.2454, 0.0109], ["In", 0.2271, 0.0094, 0.9962], ["Al", 0.9835, 0.7494, 0.99], ["In", 0.216, 0.5399, 0.0213], ["Al", 0.4486, 0.2466, 0.9911], ["In", 0.7726, 0.9745, 0.0051], ["Al", 0.4923, 0.7754, 0.997], ["In", 0.7865, 0.4601, 0.9891], ["O", 0.6487, 0.6126, 0.4809], ["O", 0.9669, 0.6572, 0.9445], ["O", 0.4384, 0.9615, 0.7781], ["Al", 0.3082, 0.186, 0.8392], ["O", 0.8958, 0.831, 0.5555], ["Si", 0.864, 0.2373, 0.9358], ["O", 0.5914, 0.7669, 0.6509], ["Si", 0.3126, 0.4662, 0.7363], ["O", 0.5149, 0.7647, 0.7436], ["O", 0.736, 0.7249, 0.9164], ["O", 0.8753, 0.371, 0.5717], ["Si", 0.9856, 0.1125, 0.5848], ["O", 0.3798, 0.8575, 0.6688], ["Al", 0.8168, 0.4734, 0.5369], ["O", 0.7023, 0.2181, 0.5118], ["O", 0.3062, 0.0259, 0.5517], ["O", 0.0392, 0.4154, 0.6547], ["Al", 0.6586, 0.0717, 0.5206], ["O", 0.1072, 0.15, 0.9921], ["O", 0.452, 0.8761, 0.5844], ["Al", 0.4535, 0.6535, 0.7794], ["Al", 0.7271, 0.7106, 0.667], ["Si", 0.5807, 0.4991, 0.8481], ["Si", 0.1454, 0.7206, 0.6133], ["O", 0.8125, 0.7053, 0.712], ["O", 0.0322, 0.7828, 0.633], ["O", 0.4736, 0.3407, 0.5575], ["O", 0.0531, 0.0485, 0.8473], ["Al", 0.8271, 0.4189, 0.8701], ["Al", 0.7333, 0.9886, 0.8225], ["O", 0.0978, 0.6446, 0.5731], ["O", 0.4743, 0.5355, 0.5083], ["O", 0.5728, 0.3814, 0.6417], ["O", 0.3264, 0.4107, 0.9106], ["Al", 0.1116, 0.6046, 0.9434], ["O", 0.397, 0.2068, 0.8851], ["Al", 0.1729, 0.7477, 0.869], ["Si", 0.3748, 0.1661, 0.6247], ["Al", 0.9432, 0.8243, 0.8561], ["O", 0.7341, 0.2203, 0.956], ["Al", 0.1701, 0.9737, 0.8734], ["O", 0.2669, 0.0429, 0.8334], ["Al", 0.0679, 0.3469, 0.7128], ["O", 0.1883, 0.4652, 0.7115], ["O", 0.6806, 0.2508, 0.5906], ["Al", 0.5233, 0.9727, 0.938], ["O", 0.6965, 0.567, 0.6587], ["Si", 0.691, 0.4341, 0.6647], ["Si", 0.6443, 0.0751, 0.7038], ["O", 0.481, 0.9888, 0.8826], ["O", 0.9416, 0.1258, 0.9358], ["O", 0.1758, 0.8881, 0.7726], ["O", 0.0715, 0.3128, 0.7741], ["O", 0.2813, 0.8505, 0.8714], ["O", 0.4927, 0.1341, 0.6029], ["O", 0.0781, 0.7213, 0.4987], ["O", 0.2047, 0.284, 0.8392], ["O", 0.0694, 0.8533, 0.8838], ["O", 0.1056, 0.1391, 0.566], ["Al", 0.518, 0.1175, 0.8555], ["O", 0.6083, 0.33, 0.7833], ["Al", 0.9455, 0.7626, 0.6839], ["O", 0.5581, 0.1754, 0.7246], ["Al", 0.1071, 0.5405, 0.673], ["O", 0.5264, 0.7912, 0.9], ["O", 0.2721, 0.6537, 0.5187], ["O", 0.5771, 0.5753, 0.8914], ["O", 0.1841, 0.0323, 0.9251], ["O", 0.8164, 0.4968, 0.9192], ["O", 0.1676, 0.1076, 0.4774], ["O", 0.3012, 0.0543, 0.6381], ["O", 0.2853, 0.2558, 0.5188], ["Si", 0.1379, 0.6194, 0.5255], ["Al", 0.2914, 0.9836, 0.7821], ["Si", 0.7128, 0.3816, 0.7582], ["Si", 0.3371, 0.3311, 0.5577], ["O", 0.8503, 0.0722, 0.8063], ["O", 0.8561, 0.2875, 0.8903], ["O", 0.8633, 0.8042, 0.4799], ["O", 0.6541, 0.8793, 0.7995], ["O", 0.7733, 0.5025, 0.7593], ["Al", 0.8618, 0.9291, 0.511], ["Al", 0.4173, 0.9455, 0.5365], ["Al", 0.019, 0.5896, 0.8223], ["O", 0.5254, 0.1227, 0.9613], ["O", 0.1268, 0.6778, 0.9911], ["O", 0.9196, 0.6751, 0.8615], ["Al", 0.9221, 0.8607, 0.6074], ["O", 0.1648, 0.4712, 0.9612], ["O", 0.1806, 0.6316, 0.8991], ["O", 0.9643, 0.4488, 0.7332], ["O", 0.1587, 0.2406, 0.6863], ["O", 0.7452, 0.993, 0.4908], ["Al", 0.3718, 0.569, 0.5461], ["Al", 0.7959, 0.2477, 0.5538], ["O", 0.1436, 0.2757, 0.9236], ["O", 0.6724, 0.0377, 0.574], ["O", 0.4736, 0.628, 0.579], ["O", 0.3161, 0.3058, 0.9796], ["O", 0.9269, 0.4583, 0.8306], ["Al", 0.3316, 0.9053, 0.6213], ["O", 0.011, 0.0609, 0.7606], ["O", 0.6738, 0.4794, 0.5563], ["Si", 0.5966, 0.6868, 0.9185], ["Al", 0.8772, 0.1537, 0.7488], ["Al", 0.9378, 0.7308, 0.5177], ["Si", 0.612, 0.2058, 0.9342], ["Si", 0.9789, 0.0191, 0.8078], ["O", 0.876, 0.8569, 0.9672], ["O", 0.0967, 0.5028, 0.5039], ["Si", 0.5282, 0.8604, 0.7822], ["O", 0.6491, 0.7332, 0.559], ["O", 0.387, 0.8776, 0.4864], ["O", 0.8562, 0.3986, 0.4893], ["Al", 0.5584, 0.1925, 0.7806], ["O", 0.8835, 0.1354, 0.5531], ["O", 0.9155, 0.3206, 0.9742], ["O", 0.5379, 0.5661, 0.8081], ["O", 0.8303, 0.8053, 0.6454], ["Al", 0.0562, 0.7816, 0.7746], ["O", 0.1147, 0.7146, 0.8211], ["Al", 0.5908, 0.3749, 0.5855], ["Si", 0.1745, 0.3715, 0.803], ["O", 0.6543, 0.3749, 0.7098], ["O", 0.6738, 0.9559, 0.9446], ["O", 0.3945, 0.2129, 0.672], ["Al", 0.5078, 0.8356, 0.6908], ["Si", 0.6291, 0.1266, 0.6073], ["O", 0.9947, 0.9825, 0.5047], ["O", 0.3429, 0.5923, 0.7534], ["Al", 0.9374, 0.3881, 0.7817], ["O", 0.2525, 0.0604, 0.7379], ["O", 0.2299, 0.8185, 0.5991], ["Al", 0.5439, 0.7567, 0.5962], ["Al", 0.1096, 0.9697, 0.7298], ["O", 0.6254, 0.1703, 0.8877], ["O", 0.9939, 0.6231, 0.6904], ["O", 0.4363, 0.1786, 0.8111], ["O", 0.9529, 0.2242, 0.7082], ["O", 0.1097, 0.0335, 0.6803], ["O", 0.5865, 0.9533, 0.707], ["Al", 0.7801, 0.8727, 0.9229], ["O", 0.9599, 0.8788, 0.8053], ["O", 0.8224, 0.2908, 0.7701], ["O", 0.4952, 0.3941, 0.8588], ["Al", 0.5034, 0.3091, 0.6928], ["O", 0.9616, 0.0002, 0.611], ["O", 0.3025, 0.2552, 0.5982], ["O", 0.5674, 0.6763, 0.9672], ["Al", 0.8578, 0.6344, 0.9091], ["O", 0.5196, 0.0298, 0.507], ["O", 0.0232, 0.8415, 0.7224], ["O", 0.2882, 0.3772, 0.7742], ["O", 0.4357, 0.8933, 0.971], ["O", 0.8033, 0.3738, 0.6504], ["Al", 0.4287, 0.8501, 0.8661], ["O", 0.815, 0.9071, 0.8698], ["O", 0.8928, 0.5894, 0.5195], ["O", 0.2863, 0.4567, 0.5603], ["Al", 0.8912, 0.5849, 0.7333], ["Al", 0.5969, 0.6088, 0.5364], ["O", 0.968, 0.6527, 0.7747], ["O", 0.1948, 0.6283, 0.6448], ["Al", 0.2494, 0.1208, 0.6888], ["Si", 0.2339, 0.3601, 0.9435], ["O", 0.7055, 0.4507, 0.8446], ["O", 0.1339, 0.4946, 0.8163], ["O", 0.6255, 0.0926, 0.8152], ["Al", 0.0362, 0.1586, 0.6708], ["O", 0.419, 0.4158, 0.7113], ["O", 0.6621, 0.1141, 0.6554], ["Si", 0.4339, 0.3373, 0.8971], ["O", 0.9735, 0.2096, 0.6237], ["O", 0.4557, 0.7779, 0.8168], ["Al", 0.2117, 0.1202, 0.531], ["Al", 0.9304, 0.3565, 0.6254], ["O", 0.7619, 0.0825, 0.7279], ["Al", 0.0908, 0.1436, 0.9369], ["O", 0.5242, 0.3192, 0.9384]]}, "definitions": "The barrier for holes is the channel's valence edge less the insulator's, and that for electrons is the insulator's conduction edge less the channel's. By our own rule, the glass's valence edge passes over one filled level for every 20 anions, which in oxides usually puts it 0.2 to 0.7 eV under the highest, and with nitrogen can put it further. Its conduction edge passes over up to as many empty levels that are spread over fewer than ten atoms.", "run_times": ["r²SCAN and HSE06 on the channel's crystal in our DFT code (8 atoms): 322 s on 16 vCPUs (Intel Xeon).", "melt, quench and vibrations of the glass with PET-MAD, 6 runs (122 atoms): 1,939 to 2,261 s each on 4 vCPUs (AMD EPYC, Intel Xeon).", "r²SCAN relaxation of the glass in our DFT code, 6 runs (122 atoms): 97 to 336 s each on 16 vCPUs (AMD EPYC, Intel Xeon).", "levels of the glass in our DFT code, once with HSE06 and twice with dielectric-dependent PBE0, 6 runs (122 atoms): 254 to 381 s each on 16 vCPUs (Intel Xeon).", "melt and quench of the insulator on the channel with PET-MAD, 10 runs (267 atoms): 872 to 1,167 s each on 16 vCPUs (AMD EPYC, Intel Xeon).", "r²SCAN relaxation of the stack in our DFT code, 10 runs (267 atoms): 198 to 991 s each on 16 vCPUs (AMD EPYC, Intel Xeon)."]}